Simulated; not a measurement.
{"formula": "Rb2NaUS4", "space_group": "P2/m", "property": "band gap", "method": {"name": "HSE06, without phonons or spin–orbit coupling", "program": "dft", "known_error": "We have no test on such magnets, and in our tests on four magnetic dioxides of actinides HSE06 missed the measured gap by 0.3 eV on average."}, "notes": ["Whether the gap is direct is judged in the zone of the magnetic cell, which is twice as large as the crystal's primitive cell and folds its bands.", "Spin–orbit coupling, which is left out, splits a partly filled f shell, and may change this gap markedly.", "The remaining notes are on the crystal's structure and ground state.", "A partly filled 5f shell has several states in r²SCAN, and a calculation can end in one that is up to 0.1 eV per atom above the lowest, with another gap and another ranking of the magnetic orders.", "The ground state's moments on uranium are the spins alone, without the orbital moments that spin–orbit coupling brings. The real moments on uranium, and their order, may be quite different, or they may vanish.", "r²SCAN puts the filled 5f levels of uranium too high and the empty ones too low, so the real gap may be much wider than r²SCAN's.", "r²SCAN+rVV10 can choose the wrong magnetic order, or give one to a crystal that really has none."], "values": {"band_gap_eV": 2.32, "gap_type": "direct", "least_direct_gap_eV": 2.32, "band_gap_with_spin_orbit_eV": null}, "structure": {"cell": {"a": 7.035, "b": 4.142, "c": 7.861, "beta": 107.27}, "sites": [["Rb", "1a", 0, 0, 0], ["Rb", "1e", 0.5, 0.5, 0], ["Na", "1f", 0, 0.5, 0.5], ["U", "1g", 0.5, 0, 0.5], ["S", "2m", 0.268, 0, 0.6922], ["S", "2n", 0.2895, 0.5, 0.3102]], "relaxed_in": "r²SCAN+rVV10", "starting_structure": "a calculated one from the Alexandria database"}, "ground_state": {"method": "r²SCAN+rVV10", "program": "dft", "energy_above_hull_meV_per_atom": 16, "band_gap_eV": 1.13, "band_gap_with_spin_orbit_eV": 0.82, "magnetic_order": "antiferromagnetic"}, "notes_on_the_results": {"notes": ["HSE06 with spin–orbit coupling isn't set up here for magnets. The change that the coupling makes in r²SCAN+rVV10 would leave a gap of 2.01 eV, but what it does to this partly filled shell there needn't hold in HSE06."]}, "run_times": {"this_property": ["HSE06 single point with band energies, 2 runs (16 atoms, 24 k-points, bands at 4 k-points, spin-polarised): 9.2 to 10 min each on 16 vCPUs (Intel Xeon).", "PBEsol+U single point, 2 runs (16 atoms, 6 k-points, spin-polarised): 11 to 23 s each on 4 vCPUs (Intel Xeon).", "PBEsol+U search for the lowest filling of the orbitals (16 atoms, 6 k-points, spin-polarised, light settings): 3.0 min on 4 vCPUs (Intel Xeon).", "Together these used 5.4 vCPU-hours."]}}